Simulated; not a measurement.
{"formula": "CaMg2As2", "space_group": "P-3m1", "property": "band gap", "method": {"name": "HSE06, without phonons or spin–orbit coupling, but for the values that name the coupling", "program": "dft", "known_error": "In our tests on 150 semiconductors to which it gave 1 to 4 eV, HSE06 missed the measured gap by 0.3 eV on average, and was up to about 1 eV too narrow in ionic ones."}, "notes": ["In our tests on 16 gaps under 4 eV, HSE06 with the coupling was 0.2 eV narrower than measured on average, and it can be 1 eV narrower in an ionic crystal."], "structure": {"cell": {"a": 4.347, "c": 7.116}, "sites": [["Ca", "1a", 0, 0, 0], ["Mg", "2d", "1/3", "2/3", 0.3662], ["As", "2d", "1/3", "2/3", 0.7493]], "relaxed_in": "r²SCAN", "starting_structure": "a measured one from the Crystallography Open Database"}, "values": {"band_gap_eV": 1.91, "gap_type": "indirect", "valence_top_at": "Γ", "conduction_bottom_at": "M", "least_direct_gap_eV": 2.42, "least_direct_gap_at": "Γ", "band_gap_with_spin_orbit_eV": 1.85}, "ground_state": {"method": "r²SCAN", "program": "dft", "energy_above_hull_meV_per_atom": 0, "band_gap_eV": 1.67, "magnetic_order": "none"}, "notes_on_the_results": {"notes": ["The gap with spin–orbit coupling is HSE06's, less the 0.06 eV that the coupling takes from the gap in r²SCAN on this structure."]}, "run_times": {"this_property": ["HSE06 single point with band energies (5 atoms, 108 k-points, bands at 2 k-points): 15 s on 16 vCPUs (AMD EPYC).", "r²SCAN+SOC single point with band energies (5 atoms, 108 k-points, with a search for the band edges): 19 s on 16 vCPUs (AMD EPYC).", "Together these used 9.1 vCPU-minutes.", "Of these, the runs added for a study of the band edges with spin–orbit coupling used 5.1 vCPU-minutes."]}}